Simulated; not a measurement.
{"formula": "CaBi2HfO6", "space_group": "R3", "property": "infrared spectrum", "method": {"name": "r²SCAN, from the harmonic vibrations at Γ and the Born charges", "program": "dft", "known_error": "In our tests of r²SCAN on 200 measured infrared and Raman lines of 41 crystals, half of the frequencies were within 1.6% and nine in ten within 7%, soft ones worst, but no intensity was compared with a measurement."}, "notes": ["By symmetry, the optical modes are 9A + 9E, seen in both Raman and infrared spectra.", "Only a few kinds of bond are examined in naming a mode's motion, so it may also stretch others.", "The lines are at their harmonic, transverse frequencies. Stability away from Γ wasn't calculated. Intensities are areas, averaged over directions and for a mole of the formula as it's written. A relative one has the largest as 100. Brackets give the direction of the field that is absorbed. Only the main shares of the kinetic energy are given.", "r²SCAN can greatly overstate the polar distortion of a salt of Pb or Bi, and the frequencies and the static permittivity may then be well off.", "The values leave out spin–orbit coupling.", "The remaining notes are on the crystal's structure and ground state.", "With spin–orbit coupling a gap in r²SCAN is usually too narrow, so it needn't be nearer the real one than the gap without."], "caution": "Some of these results are doubtful; see the notes after them.", "structure": {"cell": {"a": 5.913, "c": 14.847}, "sites": [["Ca", "3a", 0, 0, 0], ["Bi", "3a", 0, 0, 0.2172], ["Bi", "3a", 0, 0, 0.7148], ["Hf", "3a", 0, 0, 0.5053], ["O", "9b", 0.0123, 0.4195, 0.78], ["O", "9b", 0.0284, 0.7519, 0.6079]], "relaxed_in": "r²SCAN", "starting_structure": "a calculated one from the Alexandria database"}, "values": {"infrared_active_lines": 18, "strongest_line_cm-1": 280, "its_intensity_km_per_mol": 1826, "total_intensity_km_per_mol": 10178, "highest_polar_longitudinal_frequency_cm-1": 660, "lines": [{"frequency_cm-1": 72, "symmetry": "E (⊥ c)", "relative_intensity": 20, "raman_active": true, "kinetic_energy": "Bi 79%"}, {"frequency_cm-1": 103, "symmetry": "A (∥ c)", "relative_intensity": 0, "raman_active": true, "kinetic_energy": "Bi 75%, Hf 22%"}, {"frequency_cm-1": 129, "symmetry": "E (⊥ c)", "relative_intensity": 36, "raman_active": true, "kinetic_energy": "Bi 54%, Hf 29%"}, {"frequency_cm-1": 140, "symmetry": "A (∥ c)", "relative_intensity": 27, "raman_active": true, "kinetic_energy": "Bi 40%, O 36%, Hf 17%"}, {"frequency_cm-1": 211, "symmetry": "A (∥ c)", "relative_intensity": 29, "raman_active": true, "kinetic_energy": "O 72%"}, {"frequency_cm-1": 223, "symmetry": "E (⊥ c)", "relative_intensity": 96, "raman_active": true, "kinetic_energy": "O 64%, Hf 22%"}, {"frequency_cm-1": 248, "symmetry": "A (∥ c)", "relative_intensity": 0, "raman_active": true, "kinetic_energy": "O 53%, Ca 27%"}, {"frequency_cm-1": 249, "symmetry": "E (⊥ c)", "relative_intensity": 12, "raman_active": true, "kinetic_energy": "Ca 48%, O 45%"}, {"frequency_cm-1": 253, "symmetry": "A (∥ c)", "relative_intensity": 3, "raman_active": true, "kinetic_energy": "Ca 52%, O 42%"}, {"frequency_cm-1": 280, "symmetry": "E (⊥ c)", "relative_intensity": 100, "raman_active": true, "kinetic_energy": "O 71%, Ca 23%"}, {"frequency_cm-1": 311, "symmetry": "A (∥ c)", "relative_intensity": 91, "raman_active": true, "kinetic_energy": "O 86%"}, {"frequency_cm-1": 322, "symmetry": "E (⊥ c)", "relative_intensity": 33, "raman_active": true, "kinetic_energy": "O 96%"}, {"frequency_cm-1": 379, "symmetry": "E (⊥ c)", "relative_intensity": 18, "raman_active": true, "kinetic_energy": "O 99%"}, {"frequency_cm-1": 459, "symmetry": "E (⊥ c)", "relative_intensity": 22, "raman_active": true, "kinetic_energy": "O 95%", "motion": "stretches Hf–O"}, {"frequency_cm-1": 460, "symmetry": "A (∥ c)", "relative_intensity": 14, "raman_active": true, "kinetic_energy": "O 98%"}, {"frequency_cm-1": 496, "symmetry": "E (⊥ c)", "relative_intensity": 55, "raman_active": true, "kinetic_energy": "O 96%", "motion": "stretches Hf–O"}, {"frequency_cm-1": 531, "symmetry": "A (∥ c)", "relative_intensity": 0, "raman_active": true, "kinetic_energy": "O 98%"}, {"frequency_cm-1": 658, "symmetry": "A (∥ c)", "relative_intensity": 0, "raman_active": true, "kinetic_energy": "O 100%", "motion": "stretches Hf–O"}]}, "ground_state": {"method": "r²SCAN", "program": "dft", "energy_above_hull_meV_per_atom": 54, "magnetic_order": "none"}, "notes_on_the_results": {"notes": ["The second strongest line, at 223 cm⁻¹, is 96% as strong as the strongest, so a small error could make them change places.", "The Born charges, as means over directions and each element's atoms, are 2.55 for Ca, 4.44 for Bi, 4.64 for Hf and −2.68 for O. A line's dipole needn't follow from the mean Born charges, since their principal values run from −3.70 to −1.40 for O.", "The remaining notes are on the crystal's structure and ground state.", "Without spin–orbit coupling, a wide gap in r²SCAN of an oxide of Bi is typically within about 10% of the measured edge of absorption."]}, "run_times": {"this_property": ["r²SCAN DFPT Γ-point phonons, permittivity and Born charges with their ground state (10 atoms, 4×4×4 k-mesh, further k-points of its own for the field's response): 26 s on 16 vCPUs (AMD EPYC)."]}}